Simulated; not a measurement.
{"fragment": "SiH4", "formula": "SiH4", "covered_by": "Cl*, 10 in the cell, or 8.0 a nm²", "face": "tetragonal WSi₂(112)", "about": "Part of a network of reactions for the thermal atomic layer deposition of WSi2 on itself. The slab was cut from the crystal at rev-vdW-DF2's lattice (a = 3.226, c = 7.858 Å), and is 8.4 Å thick, with its lowest 57% of atoms held and Si outermost. In rev-vdW-DF2 it had the lowest surface energy of 19 endings of 9 low-index faces that aren't polar, each in its smallest cell, at chemical potentials midway between those of the film's equilibria with its two neighbouring solids. In rev-vdW-DF2's tests of this slab with Cl, CO and an adatom, a finer k-mesh than the energies' moved an energy of adsorption by up to 0.005 eV (0.3%), a wider cell (where the site was the same) by 0.04 eV (2.4%), and more held layers by 0.09 eV (5.5%), where the percentages are of those energies' mean size. Its outer atoms shift off their symmetric places, in patterns that lie within 0.02 eV a cell of one another. The film is taken to be this form of the crystal, though it may grow in another, or be amorphous.", "method": "Plane-wave PAW DFT in our DFT code. rev-vdW-DF2 made the structures and vibrations, from starts that learned potentials proposed, and r²SCAN+rVV10, optB88-vdW and RPBE are single points on those structures. optB88-vdW is close kin to rev-vdW-DF2, so their agreement shows little. RPBE has no dispersion, so it binds large fragments too weakly, to the slab and to each other. A star marks what is adsorbed. Energies are electronic, with no zero-point energy unless they say so. PET-MAD ran with D3 dispersion. The slab is W24Si60, with its lowest 48 atoms held, in a cell of 1.24 nm² by 27.5 Å, with a dipole correction. Its k-mesh is 2×2 shifted for structures and 3×3 for energies, which are extrapolated from a Gaussian smearing of 0.2 eV. Each energy had a search for lower electronic states. rev-vdW-DF2's also tested for a magnet, and the other methods have spin only where it found one. In a bond or a structure the slab's atoms are marked (s) and the layer's (l), and z is from the slab's highest atom under the layer alone. Atoms count as bonded within 1.22 times the sum of their covalent radii plus 0.1 Å, and hollows of different stacking aren't told apart. Wavenumbers are with the slab held still, so by the reduced mass the stretch of a bond to one of its atoms is too low, by up to about half where that atom is much the lighter. The layer is held still too, so the stretch of a heavy atom's bond to one of its light atoms can be several times too low. The layer's copies are spectators, and whatever the equation names is added to them. Every structure has that same count, which stay whole on the slab but are arranged anew, and its energy is taken against the layer alone, as its own search arranged it, which needn't be the lowest way. What is added can squeeze the spectators into the rest of a small cell, which can cost more than on a wide face at this coverage. Only a metal atom that is added, bare or in a complex, may bond to spectators, and not if one of its ligands is their like. Any other bond to one counts as another species, and so as another step. Whether such a layer would form, or last at a process's temperature, isn't tested here.", "the_layer_alone_in_rev-vdW-DF2": {"copies_by_their_bonds": {"Cl to 1 Si": 9, "Cl to 1 Si and 1 W": 1}, "it_rebuilds_the_face": "It moves atoms of the slab by up to about 1.8 Å."}, "known_errors": ["Against 9 binding energies of H, O and small molecules on Ru, Rh and Ir, derived from measurements, the mean absolute error was 0.33 eV (29% of the mean size) in rev-vdW-DF2, 0.49 (43%) in r²SCAN+rVV10, 0.33 (29%) in optB88-vdW and 0.29 (25%) in RPBE. In rev-vdW-DF2, all of them were too strong. RPBE's error is mostly that of NH₃ and two alkanes, which it binds too weakly or not at all. In rev-vdW-DF2, 7 differences between them of over 0.2 eV (0.61 on average) were 25% off, and 100% had the right sign. So rev-vdW-DF2 missed our pass mark (0.2 eV and 25%, with differences under 50% off and 85% right in sign). Trends between faces are barely tested. No measured case had a halogen, a precursor or a large ligand, or was on Mo or a compound.", "That check is of clean faces. Among spectators only two values were checked, water's binding among O on Ru and CO's barrier to burning among O on Rh (with 0.44 of a layer, against the measured 0.5), and the mean absolute error was 0.18 eV (20% of the mean size) in rev-vdW-DF2, 0.33 (37%) in r²SCAN+rVV10, 0.18 (21%) in optB88-vdW and 0.27 (30%) in RPBE. These are too few for a pass.", "A lower arrangement may exist. A fragment that is no step's reactant has seldom had such a start.", "Of 161 random states and tops on covered faces, a search twice as long from another seed found one lower by over 0.1 eV for 29 (18%), by 1.12 eV at most, and only a higher one for 25. It found one for 1 of the 2 that had none.", "In 14 random cases with no spin in the narrower cells, VASP's r²SCAN+rVV10 gave the saddles' heights over their two ends within 0.008 eV of this program's on average (1.0% of their mean size), and 0.04 eV at worst."], "search": "The learned potential PET-MAD relaxed 112 starts, and then 64 changes to the lowest. The starts brought the free molecule down onto the layer or into a hole in it, or took its poses from the clean face, so a lower form may lie behind a barrier. Another learned potential relaxed the lowest again. DFT relaxed 3 of the proposed structures.", "reaction": "SiH4(g) → SiH4*", "its_energy_eV": {"covered": {"rev-vdW-DF2": -0.24, "r²SCAN+rVV10": -0.24, "optB88-vdW": -0.32, "RPBE": 0.23, "range": "0.55 eV, 214% of their mean size (0.08 eV without RPBE)", "signs": "differ, but only by RPBE's"}, "clean": {"rev-vdW-DF2": -0.23, "r²SCAN+rVV10": -0.23, "optB88-vdW": -0.28, "RPBE": 0.1}}, "rise_from_the_clean_face_eV": {"rev-vdW-DF2": 0.0, "r²SCAN+rVV10": -0.01, "optB88-vdW": -0.04, "RPBE": 0.12, "range": "0.16 eV, of values near zero (0.04 eV without RPBE)", "signs": "differ, but only by RPBE's"}, "in_rev-vdW-DF2": {"bonded": "it lies clear of the slab", "bonded_on_the_clean_face": "no bond to the slab", "bonds_to_the_slab_Å": "none, and the nearest contact is 3.34 Å", "own_bonds_Å": {"Si1–H2": 1.49, "Si1–H3": 1.49, "Si1–H4": 1.49, "Si1–H5": 1.49}, "bader_charge_e": 0.01, "bader_charges_e": {"Si1": 2.62, "H2": -0.65, "H3": -0.65, "H4": -0.65, "H5": -0.65}, "work_function_eV": {"the_layer_alone": 5.79, "with_it": 5.78}, "wavenumbers_cm-1": "46 57 64 94 188 230 876 882 885 939 943 2164 2171 2175 2177", "to_the_nearest_spectators_Å": ["Si1–Cl(l) 3.72", "Si1–Cl(l) 3.79", "Si1–Cl(l) 3.83"], "structure_Å": "Si1 0.00 0.00 2.95; H2 0.81 1.12 3.52; H3 -0.20 0.23 1.50; H4 -1.33 -0.04 3.63; H5 0.71 -1.29 3.16; Cl(l) 3.17 0.47 1.06; Cl(l) 0.70 -2.19 -0.06; Cl(l) -0.16 3.34 1.09"}, "notes_on_the_results": {"doubts": ["SiH4*, with the layer, moves an atom of the slab by about 1.73 Å, so it doesn't simply lie on the face as that was cut."]}, "run_times": ["a search for a fragment's layers with the learned potential PET-MAD (102 atoms): 2,910 s on 16 vCPUs (AMD EPYC).", "anneals by molecular dynamics, and relaxations with a learned potential, and not DFT (94 atoms): 142 s on one shared H100.", "relaxations with a learned potential, and not DFT, 2 runs (94 to 99 atoms): 1 to 2 s each on one shared H100.", "rev-vdW-DF2 relaxation of a slab in our DFT code, 8 runs (94 to 99 atoms): 66 to 220 s each on 16 vCPUs (AMD EPYC).", "rev-vdW-DF2 single point on a slab in our DFT code, with a search for lower electronic states, 6 runs (94 to 99 atoms): 22 to 523 s each on 16 vCPUs (AMD EPYC, Intel Xeon).", "a search for a fragment's poses with the learned potential PET-MAD (89 atoms): 140 s on 16 vCPUs (AMD EPYC).", "a search for a fragment's poses among spectators with the learned potential PET-MAD (99 atoms): 672 s on 16 vCPUs (AMD EPYC).", "r²SCAN+rVV10 single point on a slab in our DFT code, with a search for lower electronic states, 3 runs (94 to 99 atoms): 103 to 141 s each on 16 vCPUs (AMD EPYC).", "optB88-vdW single point on a slab in our DFT code, with a search for lower electronic states, 3 runs (94 to 99 atoms): 36 to 82 s each on 16 vCPUs (AMD EPYC, Intel Xeon).", "RPBE single point on a slab in our DFT code, with a search for lower electronic states, 3 runs (94 to 99 atoms): 31 to 69 s each on 16 vCPUs (AMD EPYC, Intel Xeon).", "rev-vdW-DF2 force constants of an adsorbate by finite differences in our DFT code (99 atoms): 1,225 s on 16 vCPUs (Intel Xeon)."]}